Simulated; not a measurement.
{"formula": "BiWO4F", "space_group": "C2/m", "property": "Bader charges", "method": {"name": "r²SCAN, with Bader's analysis of the density", "program": "our DFT code", "known_error": "In our tests on over 100 crystals, our DFT code's and VASP's mean charges of an element differed by 0.01 e in the median, and by about 0.3 e at most, in perchlorates, where our DFT code's match a calculation with all the electrons."}, "notes": ["Sites are numbered by element in the order of the structure's list, and are given only where an element's atoms differ by 0.05 e or more.", "A Bader charge is not an oxidation state: in a salt it's usually smaller, and in an alloy it also counts how the atoms share the space.", "Our own script averages the atoms' charges, and gives any maximum of the density on a bond between two like atoms of a non-metal or metalloid to those atoms.", "The values leave out spin–orbit coupling.", "The remaining notes are on the crystal's structure and ground state.", "With spin–orbit coupling a gap in r²SCAN is usually too narrow, so it needn't be nearer the real one than the gap without."], "structure": {"cell": {"a": 9.812, "b": 7.468, "c": 7.184, "beta": 107.96}, "sites": [["Bi", "4i", 0.2009, 0, 0.1318], ["W", "4i", 0.3493, 0, 0.7108], ["O", "4i", 0.25, 0, 0.4574], ["O", "4i", 0.4665, 0, 0.2572], ["O", "8j", 0.1946, 0.3103, 0.1673], ["F", "4i", 0.0105, 0, 0.8266]], "relaxed_in": "r²SCAN", "starting_structure": "a calculated one from the Alexandria database"}, "values": {"mean_charges_e": {"Bi": 2.21, "W": 2.97, "O": -1.11, "F": -0.76}, "charges_of_unlike_sites_e": {"O1": -1.11, "O2": -1.07, "O3": -1.13}, "mean_basin_volumes_Å3": {"Bi": 17.1, "W": 12.0, "O": 17.8, "F": 16.9}}, "ground_state": {"method": "r²SCAN", "program": "our DFT code", "energy_above_hull_meV_per_atom": 41, "magnetic_order": "none"}, "notes_on_the_results": {"notes": ["The basins leave out 6% of the cell, where the density is under 0.001 electrons per bohr³.", "The remaining notes are on the crystal's structure and ground state.", "Without spin–orbit coupling, a wide gap in r²SCAN of an oxide of Bi is typically within about 10% of the measured edge of absorption."]}, "run_times": {"this_property": ["Our DFT code, r²SCAN single point with Bader charges (14 atoms, 180 k-points): 9 s on 16 vCPUs (AMD EPYC)."]}}